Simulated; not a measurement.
{"formula": "C10H10K2O8S2", "space_group": "P2_1/c", "property": "relaxed structure and formation energy", "method": {"name": "r²SCAN+rVV10", "program": "dft", "known_error": "On molecular and organic crystals with hydrogen in our tests, none with a Hubbard U, it put 14 formation energies 0.1 eV per atom below their measured enthalpies, and made volumes 5% too small, on average. Its competing phases and elements may have used any of our builds. Put on one zero, their energies agreed within 0.13 meV per atom in nine of ten, but about one magnetic run in fifty ended in another state."}, "notes": ["The hull is built from a list of measured and predicted phases of these elements, in the same method. Most of those were relaxed by a learned potential and then loosely by DFT, which in a few left the potential's cell as it was.", "The formation energy leaves out zero-point energy, which matters with so much hydrogen.", "An organic compound can lie far above the hull and still keep, since its bonds change only over high barriers.", "The groups are judged by their atoms' distances, and leave out bonds to metals.", "A label such as H1 counts that element's sites, in the structure's order.", "The formation energy is relative to bcc K, H₂ molecules, graphite, O₂ molecules and orthorhombic S₈.", "Our list of phases has no other structure of this formula, so none was compared.", "The gap in r²SCAN+rVV10 is typically 20 to 30% too narrow, by our tests."], "values": {"formation_energy_eV_per_atom": -0.734, "energy_above_hull_meV_per_atom": 150, "cohesive_energy_eV_per_atom": 4.83, "band_gap_eV": 2.96, "gap_is_direct": true, "least_direct_gap_eV": 2.96, "density_g_per_cm3": 1.89, "volume_Å3_per_atom": 10.97, "magnetic_order": "none", "covalent_groups_of_non_metals_per_formula_unit": {"H2O": 2, "C10H6O6S2": 1}, "dimensions_of_bonding": 3, "is_polar": false, "nearest_neighbours_Å": {"H–O": 0.97, "H–C": 1.08, "C–C": 1.37, "O–S": 1.46, "K–O": 2.63}, "neighbours": {"K": "8 O at 2.63 to 3.02 Å", "H1 and H2": "1 O at 0.97 to 0.98 Å, facing 1 O at 1.77 to 1.96 Å (O–H···O 155°)", "H3, H4 and H5": "1 C at 1.08 Å", "C1": "2 C at 1.37 and 1.43 Å (121° apart) and 1 S at 1.78 Å", "C2, C3 and C5": "1 H at 1.08 Å and 2 C at 1.37 to 1.42 Å (C–C–C 120 to 121°)", "C4": "3 C (1 at 1.42, 1 at 1.43 and 1 at 1.44 Å)", "O1": "2 H at 0.97 and 0.98 Å (106° apart) and 3 K (1 at 2.73, 1 at 2.99 and 1 at 3.02 Å)", "O2 and O3": "1 S at 1.46 to 1.47 Å and 2 K at 2.63 to 2.85 Å", "O4": "1 S at 1.47 Å and 1 K at 2.72 Å", "S": "3 O (1 at 1.46 and 2 at 1.47 Å) and 1 C at 1.78 Å"}, "shortest_distances_of_other_pairs_Å": {"K–S": 3.36, "K–K": 3.98}, "lowest_mixture_of_other_formulas": [{"formula": "H2O", "space_group": "R-3", "share_of_atoms": 0.469, "formation_energy_eV_per_atom": -1.067, "structure_is_from": "the Materials Project"}, {"formula": "C", "share_of_atoms": 0.312}, {"formula": "K2SO4", "space_group": "Pnma", "share_of_atoms": 0.164, "formation_energy_eV_per_atom": -2.098, "structure_is_from": "the Materials Project"}, {"formula": "K2S5", "space_group": "P2_12_12_1", "share_of_atoms": 0.055, "formation_energy_eV_per_atom": -0.723, "structure_is_from": "the Materials Project"}], "energy_above_that_mixture_meV_per_atom": 150}, "structure": {"cell": {"a": 11.03, "b": 8.271, "c": 7.927, "beta": 103.79}, "sites": [["K", "4e", 0.0268, 0.2282, 0.1976], ["H", "4e", 0.1524, 0.5507, 0.5618], ["H", "4e", 0.182, 0.0309, 0.9002], ["H", "4e", 0.2992, 0.2103, 0.4704], ["H", "4e", 0.3517, 0.6492, 0.6287], ["H", "4e", 0.4314, 0.0847, 0.8847], ["C", "4e", 0.3624, 0.6058, 0.05], ["C", "4e", 0.393, 0.179, 0.4636], ["C", "4e", 0.4091, 0.7588, 0.0894], ["C", "4e", 0.4371, 0.0195, 0.5031], ["C", "4e", 0.4679, 0.205, 0.918], ["O", "4e", 0.1336, 0.0436, 0.9874], ["O", "4e", 0.1369, 0.5122, 0.8925], ["O", "4e", 0.1572, 0.7173, 0.1165], ["O", "4e", 0.2158, 0.0613, 0.6951], ["S", "4e", 0.2069, 0.5659, 0.0639]], "relaxed_in": "r²SCAN+rVV10", "before_relaxation": {"source": "a measured one from the Crystallography Open Database", "space_group": "P2_1/c", "cell": {"a": 11.028, "b": 8.575, "c": 7.984, "beta": 102.63}, "sites": [["K", "4e", 0.0253, 0.2291, 0.2059], ["H", "4e", 0.157, 0.517, 0.559], ["H", "4e", 0.177, 0.036, 0.921], ["H", "4e", 0.3132, 0.1993, 0.4607], ["H", "4e", 0.3558, 0.6789, 0.6257], ["H", "4e", 0.4397, 0.1178, 0.8817], ["C", "4e", 0.3609, 0.6001, 0.0486], ["C", "4e", 0.3944, 0.1729, 0.4574], ["C", "4e", 0.4066, 0.7457, 0.0928], ["C", "4e", 0.4373, 0.0191, 0.5009], ["C", "4e", 0.47, 0.2176, 0.911], ["O", "4e", 0.1386, 0.0476, 0.9938], ["O", "4e", 0.1417, 0.5117, 0.8835], ["O", "4e", 0.1525, 0.708, 0.1008], ["O", "4e", 0.2056, 0.0585, 0.6818], ["S", "4e", 0.2037, 0.5624, 0.0541]]}}, "measured": ["Measured at an unlisted temperature: a = 11.028 Å, b = 8.575 Å, c = 7.984 Å and β = 102.63° (Cai et al., Acta Crystallographica B, 2001; COD 2103689). The relaxed volume is 4.7% smaller. In the measured cell, the relaxed fractional coordinates put every atom but H within 0.15 Å of its measured place, and every H within 0.31 Å. A measured place of H is often rough, above all where it was found with X-rays, which hardly see H and put it too near the atom that it is bonded to."], "notes_on_the_results": {"notes": ["DFT reaches this structure both by itself and after a learned potential has taken the relaxation's first steps. No distortion of lower symmetry was looked for, except any that an order of spins or orbitals brings, so the crystal may be unstable against one.", "No moments survive from a start with parallel spins.", "The band gap is direct, at the zone-boundary point k = (0.5, 0, 0). Here k is in the reciprocal axes of the conventional cell."]}, "run_times": {"relaxation_and_ground_state": ["The learned potential PET-MAD, first guess at the structure, which DFT may not use (64 atoms): 29 s on 4 vCPUs (AMD EPYC).", "r²SCAN+rVV10 single point, 3 runs (64 atoms): from 15 s to 20 s (both of those: 18 k-points, spin-polarised) on 16 vCPUs (AMD EPYC), summing to 53 s.", "r²SCAN+rVV10 relaxation, 3 runs (64 atoms): from 12 s (18 k-points, 2 steps) to 37 s (18 k-points, 11 steps) on 16 vCPUs (AMD EPYC), summing to 83 s.", "r²SCAN+rVV10 single point with band energies, 2 runs (64 atoms, 18 k-points): 18 s (bands at 18 k-points) and 28 s (bands at 59 k-points) on 16 vCPUs (AMD EPYC).", "Together these used 50 vCPU-minutes."]}}